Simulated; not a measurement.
{"formula": "TiO2", "space_group": "Pbcn", "property": "point defect", "of": {"defect": "F on O's site"}, "method": {"name": "HSE06 supercell at one k-point, with the atoms held where r²SCAN left them after a search in PBEsol, and corrected for its size", "program": "VASP 6.6.1, with our DFT code for the band gap and the permittivities, and pydefect 0.10.1 for the correction", "known_error": "Twenty donors' levels were 0.13 eV from measured ones on average, but the eight deeper than 0.1 eV were 0.3 off and the worst 1.2."}, "notes": ["Charges from +1 to −1 were calculated, in a supercell of 96 atoms whose images lie 10.6 Å apart. There, at one mean-value k-point, away from Γ, VASP relaxed ten defect structures with PBEsol, and then, with r²SCAN, the best at each charge that the defect held. A relaxation stops, often at its first step in the second functional, once it is predicted to gain under 4 meV more in the first or 8 meV in the second, and that gain is counted. One that runs out of steps may have up to 50 meV left. The size correction (after Kumagai and Oba) uses a static permittivity of 31 to 88 by axis.", "Only the nearest neighbours are listed, so longer bonds may be left out.", "In such a compound of Ti, HSE06's gap may be too wide as well as too narrow, and the levels' depths err with it.", "The remaining notes are on the crystal's structure and ground state.", "A real form can lie above another if it is made at high pressure or temperature. DFT can also misrank two forms, as r²SCAN puts rutile above anatase, and hcp Co above bcc.", "In a wide-gap oxide of Ti, V, Nb, Ta, Mo or W, the gap in r²SCAN is typically 0 to 15% below the measured edge of absorption, by our tests."], "caution": "Some of these results are doubtful; see the notes after them.", "values": {"host_band_gap_eV": 4.19, "stable_charges": [1, 0], "further_charges_may_be_stable": true, "transition_levels": [{"charges": "+1/0", "above_valence_band_eV": 3.65, "below_conduction_band_eV": 0.55}]}, "structure": {"cell": {"a": 4.545, "b": 5.513, "c": 4.894}, "sites": [["Ti", "4c", 0, 0.1757, 0.25], ["O", "8d", 0.2289, 0.1182, 0.5808]], "relaxed_in": "r²SCAN", "starting_structure": "a measured one from the Crystallography Open Database"}, "ground_state": {"method": "r²SCAN", "program": "our DFT code", "energy_above_hull_meV_per_atom": 8, "magnetic_order": "none"}, "notes_on_the_results": {"notes": ["VASP then ran HSE06 on two of the defect's structures and on the perfect cell, with the atoms held. Those are the states that were stable in r²SCAN or might become so, and the hybrid hasn't tested any other charge. The valence-band top is the perfect cell's highest level, moved by r²SCAN's step from its k-point to the true top, and the gap of 4.2 eV is HSE06's by our DFT code.", "As the Fermi level rises through the gap, the defect's charge goes from +1 to 0. (+1/0) lies 3.65 eV above the valence-band top and 0.55 eV below the conduction-band bottom. No negative state was found to be stable in the gap (but no starting structure put a second electron into the first one's distortion).", "Counting from the valence-band top, the study from r²SCAN's energies, in the same gap, has (+1/0) at 3.77 eV. That study's energy at a charge of 0 isn't plain r²SCAN's, whose self-interaction tends to spread a carrier. The trapped electron's energy is taken from its orbital, as calculated in the same structure without that carrier.", "At a charge of +1, it has 3 Ti at 2.06 to 2.22 Å, where O had 3 Ti at 1.87 to 2.10 Å. At a charge of 0, with one unpaired electron and 75% of the atoms' spin on one Ti, it has 3 Ti at 2.03 to 2.20 Å, where O had 3 Ti at 1.87 to 2.10 Å.", "With self-interaction taken out, the study in r²SCAN traps an electron 0.42 eV from the conduction-band bottom, at a charge of 0. Methods can differ by half an eV or more on such a carrier, even on one structure.", "At a charge of −1 the extra electrons spread widely from each of the search's usual starting structures that settled in PBEsol, whose conduction band lies too low. So four distorted starting structures were relaxed again at a k-point where that band lies 0.10 eV higher. None gave a settled structure with those electrons localised in the gap. A DX centre isn't ruled out.", "The remaining notes are on the crystal's structure and ground state.", "The crystal lies 8 meV per atom above another structure of this formula, a measured one (COD 7206075) in space group I4_1/amd."]}, "run_times": {"this_property": ["Our DFT code, r²SCAN single point (12 atoms, 72 k-points): 7 s on 4 vCPUs (AMD EPYC).", "Our DFT code, HSE06 single point with band energies (12 atoms, 54 k-points, bands at 4 k-points): 35 s on 16 vCPUs (AMD EPYC).", "Our DFT code, r²SCAN single point with band energies (12 atoms, 192 k-points, bands at 4 k-points): 8 s on 4 vCPUs (AMD EPYC).", "Our DFT code, r²SCAN DFPT Γ-point phonons, permittivity and Born charges with their ground state (12 atoms, 72 k-points, further k-points of its own for the field's response): 19 s on 16 vCPUs (AMD EPYC).", "pydefect, finite-size charge corrections, 16 runs: 2 to 4 s each on 4 vCPUs (AMD EPYC), summing to 40 s.", "Its runs, timed or not, include those on the perfect crystal, and the semilocal search for the defect's structures."]}}